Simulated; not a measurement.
{"formula": "La2Rh4AlGe3", "space_group": "P-4m2", "property": "Bader charges", "method": {"name": "r²SCAN, with Bader's analysis of the density", "program": "our DFT code", "known_error": "In our tests on over 100 crystals, our DFT code's and VASP's mean charges of an element differed by 0.01 e in the median, and by about 0.3 e at most, in perchlorates, where our DFT code's match a calculation with all the electrons."}, "notes": ["Sites are numbered by element in the order of the structure's list, and are given only where an element's atoms differ by 0.05 e or more.", "A Bader charge is not an oxidation state: in a salt it's usually smaller, and in an alloy it also counts how the atoms share the space.", "Our own script averages the atoms' charges, and gives any maximum of the density on a bond between two like atoms of a non-metal or metalloid to those atoms.", "Electrons between the atoms, as in an electride, count as an atom's unless the density has a maximum there."], "values": {"mean_charges_e": {"La": 1.59, "Rh": -1.15, "Al": 1.62, "Ge": -0.06}, "charges_of_unlike_sites_e": {"Rh1": -0.63, "Rh2": -0.64, "Rh3": -1.66, "Ge1": -0.12, "Ge2": -0.03}, "mean_basin_volumes_Å3": {"La": 20.8, "Rh": 21.5, "Al": 8.3, "Ge": 16.6}}, "structure": {"cell": {"a": 4.244, "c": 10.314}, "sites": [["La", "2g", 0, 0.5, 0.2517], ["Rh", "1a", 0, 0, 0], ["Rh", "1b", 0.5, 0.5, 0], ["Rh", "2g", 0, 0.5, 0.631], ["Al", "1c", 0.5, 0.5, 0.5], ["Ge", "1d", 0, 0, 0.5], ["Ge", "2g", 0, 0.5, 0.8733]], "relaxed_in": "r²SCAN", "starting_structure": "a calculated one from the Alexandria database"}, "ground_state": {"method": "r²SCAN", "program": "our DFT code", "energy_above_hull_meV_per_atom": 60, "magnetic_order": "none"}, "run_times": {"this_property": ["Our DFT code, r²SCAN single point with Bader charges (10 atoms, 486 k-points): 48 s on 4 vCPUs (AMD EPYC)."]}}